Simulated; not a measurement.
{"formula": "LiNbS2", "space_group": "P6_3/mmc", "property": "phonon spectrum", "method": {"name": "harmonic phonons by finite displacements in r²SCAN", "program": "The DFT code for the forces and phonopy 4.13 for the interpolation, with our own scripts for the force constants and sums", "known_error": "In our tests of r²SCAN on insulators without moments, the highest optical frequency at Γ, without any longitudinal shift, was typically 1.3% from the measured one (91 crystals) and the entropy at 298 K 1.2% (62), with nine in ten within about 6 and 4%, but one soft polar mode was 30% too low."}, "notes": ["The force constants are from frozen waves at 8 distinct wavevectors, on a superlattice that is at least 13 Å across.", "The LO–TO splitting is from Born charges and ε∞ found by perturbation theory with r²SCAN.", "The sums over the modes are given whether or not the crystal survives to each temperature, and leave out anharmonicity and thermal expansion.", "An instability between the calculated wavevectors could be missed, as could a weak one to a uniform strain.", "The Debye temperature is that of a Debye spectrum with the same mean frequency, and can lie far from the usual one, which rests on the sound waves.", "The dispersion's lines are in the reciprocal axes of the conventional cell, and run from Γ up to the wave that doubles the primitive cell. A point with * is interpolated, which is least sure for the lowest branches, and can make a real mode imaginary. At ζ = 0 the longitudinal modes have their shift for that direction."], "structure": {"cell": {"a": 3.371, "c": 12.891}, "sites": [["Li", "2a", 0, 0, 0], ["Nb", "2b", 0, 0, 0.25], ["S", "4f", "1/3", "2/3", 0.1281]], "relaxed_in": "r²SCAN", "starting_structure": "a measured one from the Crystallography Open Database"}, "values": {"has_imaginary_modes": false, "highest_frequency_cm-1": 460, "optical_frequencies_at_gamma_cm-1": [60, 60, 98, 204, 204, 231, 231, 270, 270, 289, 289, 334, 337, 353, 353, 354, 354, 374, 402, 416, 460], "frequencies_at_zone_boundary_cm-1": {"A": [41, 41, 41, 41, 68, 68, 216, 216, 216, 216, 281, 281, 281, 281, 350, 350, 354, 354, 354, 354, 408, 408, 459, 459], "M": [149, 154, 177, 184, 195, 209, 232, 248, 268, 283, 289, 293, 297, 307, 319, 329, 336, 338, 344, 349, 354, 354, 368, 368], "L": [152, 152, 181, 181, 201, 201, 239, 239, 276, 276, 295, 295, 299, 299, 325, 325, 340, 340, 342, 342, 356, 356, 368, 368]}, "dispersion_cm-1": {"(ζ, 0, 0)": {"ζ = 0": [0, 0, 0, 60, 60, 98, 204, 204, 231, 246, 270, 270, 289, 289, 334, 337, 353, 353, 354, 357, 374, 402, 416, 460], "ζ = 1/8*": [51, 59, 83, 90, 95, 104, 209, 232, 233, 252, 274, 275, 291, 301, 325, 336, 345, 350, 352, 354, 379, 389, 400, 402], "ζ = 1/4": [106, 107, 112, 121, 161, 167, 219, 239, 267, 273, 278, 282, 298, 311, 319, 328, 342, 343, 345, 351, 364, 372, 372, 380], "ζ = 3/8*": [138, 147, 150, 162, 191, 199, 228, 245, 273, 287, 290, 296, 298, 305, 317, 327, 338, 339, 343, 346, 352, 361, 365, 374], "ζ = 1/2": [149, 154, 177, 184, 195, 209, 232, 248, 268, 283, 289, 293, 297, 307, 319, 329, 336, 338, 344, 349, 354, 354, 368, 368]}, "(ζ, ζ, 0)": {"ζ = 0": [0, 0, 0, 60, 60, 98, 204, 204, 231, 246, 270, 270, 289, 289, 334, 337, 353, 353, 354, 357, 374, 402, 416, 460], "ζ = 1/6*": [120, 124, 131, 141, 167, 176, 228, 244, 270, 274, 278, 294, 303, 307, 321, 329, 333, 338, 349, 351, 360, 361, 369, 376], "ζ = 1/4": [169, 171, 178, 179, 184, 194, 250, 263, 270, 284, 291, 292, 298, 305, 321, 323, 328, 339, 343, 346, 349, 353, 360, 364], "ζ = 1/3*": [182, 182, 183, 193, 207, 207, 267, 267, 268, 280, 288, 288, 292, 292, 321, 332, 332, 340, 343, 343, 343, 354, 354, 354], "ζ = 1/2": [149, 154, 177, 184, 195, 209, 232, 248, 268, 283, 289, 293, 297, 307, 319, 329, 336, 338, 344, 349, 354, 354, 368, 368]}, "(0, 0, ζ)": {"ζ = 0": [0, 0, 0, 60, 60, 98, 204, 204, 231, 231, 270, 270, 289, 289, 334, 353, 353, 354, 354, 374, 391, 416, 458, 460], "ζ = 1/8*": [11, 11, 18, 58, 58, 96, 205, 205, 229, 229, 271, 271, 288, 288, 335, 353, 353, 354, 354, 371, 394, 416, 458, 460], "ζ = 1/4*": [22, 22, 36, 54, 54, 90, 208, 208, 226, 226, 274, 274, 286, 286, 339, 353, 353, 354, 354, 365, 399, 414, 458, 460], "ζ = 3/8*": [32, 32, 48, 48, 53, 80, 212, 212, 221, 221, 277, 277, 284, 284, 344, 353, 353, 354, 354, 358, 404, 412, 459, 459], "ζ = 1/2": [41, 41, 41, 41, 68, 68, 216, 216, 216, 216, 281, 281, 281, 281, 350, 350, 354, 354, 354, 354, 408, 408, 459, 459]}}, "density_of_states": {"bin_width_cm-1": 25, "percent_of_modes": [0, 0, 1, 2, 2, 4, 6, 8, 2, 6, 7, 15, 10, 18, 15, 3, 0, 0, 0]}, "mean_frequency_cm-1": 275, "mean_frequency_by_element_cm-1": {"Li": 283, "Nb": 222, "S": 297}, "debye_temperature_of_the_mean_frequency_K": 527, "widest_gap_cm-1": 0, "zero_point_energy_meV_per_atom": 51.1, "vibrational_free_energy_meV_per_atom": {"50 K": 51, "100 K": 50, "200 K": 41, "298 K": 23, "600 K": -71, "1000 K": -254}, "vibrational_entropy_J_per_K_mol_atoms": {"50 K": 0.7, "100 K": 4.1, "200 K": 13.4, "298 K": 21.3, "600 K": 37.4, "1000 K": 49.8}, "isochoric_heat_capacity_J_per_K_mol_atoms": {"50 K": 2.0, "100 K": 8.6, "200 K": 18.0, "298 K": 21.4, "600 K": 24.0, "1000 K": 24.6}, "isochoric_specific_heat_at_298_K_J_per_g_K": 0.522, "mean_on_site_force_constant_N_per_m": {"Li": 34, "Nb": 323, "S": 178}, "rms_displacement_along_one_axis_at_298_K_Å": {"Li": 0.128, "Nb": 0.059, "S": 0.07}, "rms_displacement_along_one_axis_at_0_K_Å": {"Li": 0.094, "Nb": 0.032, "S": 0.045}, "rms_displacement_by_axis_at_298_K_Å": {"Li": {"c": 0.118, "perpendicular to c": 0.133}, "Nb": {"c": 0.062, "perpendicular to c": 0.058}, "S": {"c": 0.071, "perpendicular to c": 0.07}}}, "ground_state": {"method": "r²SCAN", "program": "dft", "energy_above_hull_meV_per_atom": 0, "magnetic_order": "none"}, "notes_on_the_results": {"notes": ["The optical frequencies at Γ are without the shift of the longitudinal modes, which takes none above the highest.", "The zone's boundary is listed only where a wave doubles the cell. The softest mode there has 59% of its kinetic energy on Nb and 38% on S, and moves the atoms mostly perpendicular to c.", "The spectrum has no gap wider than 6 cm⁻¹.", "The remaining notes are on the crystal's structure and ground state.", "At its size, the gap in r²SCAN is typically 20 to 40% too narrow, by our tests, and can be under half the real one."]}, "run_times": {"this_property": ["r²SCAN single point (8 atoms, 576 k-points): 11 s on 4 vCPUs (AMD EPYC).", "r²SCAN single point, 32 runs: from 12 s (8 atoms, 576 k-points) to 53 s (32 atoms, 144 k-points) on 16 vCPUs (AMD EPYC), summing to 17 min.", "r²SCAN DFPT permittivity and Born charges with their ground state (8 atoms, 192 k-points, further k-points of its own for the field's response): 12 s on 16 vCPUs (AMD EPYC).", "phonopy, phonon spectrum and thermal properties from given force constants (8 atoms): 2 s on 4 vCPUs (AMD EPYC).", "phonopy, phonon density of states from given force constants (8 atoms): 2 s on 4 vCPUs (AMD EPYC).", "phonopy, phonon dispersion from given force constants (8 atoms): 2 s on 4 vCPUs (AMD EPYC).", "Together these used 4.6 vCPU-hours."]}}